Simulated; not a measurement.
{"formula": "BaPtSi", "space_group": "P2_1/c", "property": "Bader charges", "method": {"name": "r²SCAN, with Bader's analysis of the density", "program": "our DFT code", "known_error": "In our tests on over 100 crystals, our DFT code's and VASP's mean charges of an element differed by 0.01 e in the median, and by about 0.3 e at most, in perchlorates, where our DFT code's match a calculation with all the electrons."}, "notes": ["A Bader charge is not an oxidation state: in a salt it's usually smaller, and in an alloy it also counts how the atoms share the space.", "Our own script averages the atoms' charges, and gives any maximum of the density on a bond between two like atoms of a non-metal or metalloid to those atoms.", "Electrons between the atoms, as in an electride, count as an atom's unless the density has a maximum there.", "The values leave out spin–orbit coupling."], "structure": {"cell": {"a": 6.658, "b": 6.749, "c": 7.865, "beta": 118.77}, "sites": [["Ba", "4e", 0.1851, 0.1315, 0.3815], ["Pt", "4e", 0.3947, 0.608, 0.321], ["Si", "4e", 0.3178, 0.6455, 0.5884]], "relaxed_in": "r²SCAN", "starting_structure": "a calculated one from the Alexandria database"}, "values": {"mean_charges_e": {"Ba": 1.29, "Pt": -1.76, "Si": 0.47}, "mean_basin_volumes_Å3": {"Ba": 27.6, "Pt": 29.6, "Si": 20.3}}, "ground_state": {"method": "r²SCAN", "program": "our DFT code", "energy_above_hull_meV_per_atom": 80, "magnetic_order": "none"}, "notes_on_the_results": {"notes": ["The remaining notes are on the crystal's structure and ground state.", "The crystal lies 80 meV per atom above another structure of this formula, one from the Materials Project in space group P2_13."]}, "run_times": {"this_property": ["Our DFT code, r²SCAN single point with Bader charges (12 atoms, 300 k-points): 29 s on 16 vCPUs (Intel Xeon)."]}}